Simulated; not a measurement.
{"property": "core-level binding energies and their shifts (XPS)", "surface": "bare Mo(110)", "species": "CO2 (carbon dioxide), adsorbed whole. Its C is bonded to 2 Mo of the surface; 2 of its O are each bonded to 2 Mo of the surface.", "structure_from": "r²SCAN+rVV10 in our DFT code relaxed it, after a search with a learned potential. It's the lowest structure found in which the adsorbate stays whole, but the search also met a lower product of a reaction. In that functional it lies at -1.77 eV from the clean slab and the free adsorbate.", "series": ["Core levels after adsorption of oxidants on bare Mo(110), changing the oxidant", "Core levels after adsorption of CO2 on the close-packed faces of bare metals, changing the metal", "Core levels after adsorption of CO2 on the metals, nitrides and oxides that meet in selective deposition, changing the surface"], "slab": "The slab was cut from the bulk crystal, with 4 atomic layers. The lowest 2 are held at the bulk's places. Here its cell has 64 Mo, 2 O and C in all, on 1.12 nm², which makes 0.89 of the added species per nm².", "definition": "A binding energy is the energy that takes one electron out of that atom's core shell, with the other electrons relaxed and the nuclei held, as in the main line of an X-ray photoelectron spectrum (XPS). It counts from the Fermi level. For a shift from a gas, the clean face's work function is added. A shift is this line less the other, so that a positive one is a higher binding energy. Its initial-state part is the change in the depth of the shell's Kohn–Sham level without a hole, and its final-state part is the rest, which is negative where the hole is better screened. Satellites, multiplets and vibrations are left out.", "method": "Plane-wave PAW DFT in VASP 6.6.1, in r²SCAN, RPBE and PBEsol, all on that one structure, with a cutoff of 450 eV, real-space projectors, Gaussian smearing of 0.15 eV, a Γ-centred 3×3 mesh, and the Coulomb kernel cut off across the vacuum. The PAW files are Mo_sv, O and C. Each energy is the difference of two self-consistent total energies, with and without the hole (ΔSCF). The hole is spherical and has no spin, and the rest of the core is frozen. The runs have no spin. The electron goes to the Fermi level. Our own classical correction, for a charge and its mirror image with the calculated dipole, takes out the repulsion of the hole's periodic images. Charges are Bader's, from critic2, and count the hole's own. They're only a rough guide to a shift, since a hole makes its atom's basin swell, and the border between two atoms of one element moves easily. So a species' gain of Bader electrons overstates what the hole draws from the slab, most of all where its atom is bonded to the surface. A bond here is a distance within about 0.4 Å of the sum of two covalent radii.", "scale": "The calculation gives only differences, so each functional is made to match one measured line of each element, which no shift depends on: O 1s at 539.9 eV in H2O gas (as given by Ozaki et al., 2016); C 1s at 290.84 eV in CH4 gas (as given by Wang and Chong, 2025); Mo 3d5/2 at 227.9 eV from the Fermi level in molybdenum (as given by the X-Ray Data Booklet).", "known_errors": "Our lab check was on faces of metals, clean and with atoms or small molecules. r²SCAN missed 19 measured shifts of the substrate's own top atoms by 0.07 eV on average, or 20% of their mean size (RPBE by 0.06 eV and PBEsol by 0.06 eV), and by 0.1 at most, and had the right sign in 15 of the 15 of 0.2 eV or more. It missed 34 binding energies by 0.20 eV on average, or 0.05% (RPBE by 0.26 eV and PBEsol by 0.27 eV), and by 0.7 at most. In a change of those from one species or surface to another it missed by 0.29 eV, or 23% of the changes' mean size. That met our own marks. On the molecules by which we chose the PAW files, r²SCAN's shifts differed on average from those of all-electron PySCF, whose whole core relaxes, by 0.03 eV for O (2%; 8 molecules; 0.05 eV in the final-state part alone), 0.05 eV for C (1%; 10 molecules; 0.03 eV in the final-state part alone) and 0.17 eV for Mo (3%; 4 molecules; 0.04 eV in the final-state part alone). In tests on Al, Cu or Ru, a line moved by 0.02 eV on average and 0.07 at most with the holes twice as far apart, at the same coverage (6 holes, in PBEsol); by 0.01 eV on average and 0.02 at most with a finer k-mesh (6 holes, in PBEsol); by 0.04 eV on average and 0.14 at most with a cutoff of 600 eV and exact projectors (6 holes, in r²SCAN). At the top of a tall species the holes' distance moved one by 0.11 eV. No thicker slab of a metal was tested. No shift of a surface species from a free molecule was checked against measurements, and such a one also has the error of the face's vacuum level. The lines are for this coverage, and include the field of the species in the other cells. In three PBEsol tests outside metals, a quarter of the coverage moved a line by 0.14 to 0.37 eV, or 14 to 27% of the species' change to the vacuum level. A line also depends on its structure: bonds 0.02 Å shorter moved one molecule's Hf 4f by 0.22 eV.", "substrate": {"about": "Its own lines are of a hole in a supercell of 64 atoms of the bulk crystal, at the slab's calculated lattice. The scales' crystals have lattices of their own, so even a pure metal's line can differ a little from the one that sets its scale.", "binding_energy_eV": {"Mo 3d5/2": {"r²SCAN": 227.9, "RPBE": 227.9, "PBEsol": 227.9}}, "clean_face's_work_function_eV": {"r²SCAN": 4.63, "RPBE": 4.45, "PBEsol": 4.74}, "work_function_with_the_species_in_r²SCAN_eV": 4.85}, "lines": [{"line": "O 1s", "atom": "O1", "which_is": "O in CO2, bonded to C, and to 2 Mo of the surface", "atoms_like_it_with_itself": 2, "bond_lengths_ang": {"C": [1.35], "surface Mo": [2.15, 2.27]}, "height_over_the_clean_face's_outermost_heavy_atom_ang": 1.8, "binding_energy_eV": {"r²SCAN": 531.0, "RPBE": 531.05, "PBEsol": 531.23}, "shifts": [{"from": "free CO2's O bonded to C", "eV": {"r²SCAN": -5.81, "RPBE": -5.76, "PBEsol": -5.45}, "initial-state_part_in_r²SCAN_eV": -0.82, "final-state_part_in_r²SCAN_eV": -4.99}], "in_r²SCAN": {"bader_charge_without_and_with_the_hole_e": [-1.16, -0.76], "species'_gain_of_bader_electrons_with_the_hole": 0.74, "correction_for_the_hole's_images_already_included_eV": 0.0}}, {"line": "C 1s", "atom": "C2", "which_is": "C in CO2, bonded to 2 O, and to 2 Mo of the surface", "atoms_like_it_with_itself": 1, "bond_lengths_ang": {"O": [1.35, 1.35], "surface Mo": [2.1, 2.22]}, "height_over_the_clean_face's_outermost_heavy_atom_ang": 1.5, "binding_energy_eV": {"r²SCAN": 285.56, "RPBE": 285.55, "PBEsol": 285.74}, "shifts": [{"from": "free CO2's C bonded to 2 O", "eV": {"r²SCAN": -7.44, "RPBE": -7.17, "PBEsol": -6.9}, "initial-state_part_in_r²SCAN_eV": -1.59, "final-state_part_in_r²SCAN_eV": -5.85}], "in_r²SCAN": {"bader_charge_without_and_with_the_hole_e": [0.8, -0.03], "species'_gain_of_bader_electrons_with_the_hole": 0.99, "correction_for_the_hole's_images_already_included_eV": 0.0}}, {"line": "Mo 3d5/2", "atom": "Mo3", "which_is": "surface Mo bonded to 10 Mo, and to C and 2 O of the species", "atoms_like_it_with_itself": 1, "bond_lengths_ang": {"Mo": "2.70 to 3.19", "species C": [2.22], "species O": [2.27, 2.27]}, "height_over_the_clean_face's_outermost_heavy_atom_ang": 0.1, "binding_energy_eV": {"r²SCAN": 227.93, "RPBE": 227.92, "PBEsol": 227.93}, "shifts": [{"from": "the substrate's own line", "eV": {"r²SCAN": 0.03, "RPBE": 0.02, "PBEsol": 0.03}, "initial-state_part_in_r²SCAN_eV": 0.14, "final-state_part_in_r²SCAN_eV": -0.11}], "in_r²SCAN": {"bader_charge_without_and_with_the_hole_e": [0.38, -0.04], "correction_for_the_hole's_images_already_included_eV": 0.0}}, {"line": "Mo 3d5/2", "atom": "Mo4", "which_is": "surface Mo bonded to 10 Mo, and to C of the species", "atoms_like_it_with_itself": 1, "bond_lengths_ang": {"Mo": "2.68 to 3.19", "species C": [2.1]}, "height_over_the_clean_face's_outermost_heavy_atom_ang": 0.0, "binding_energy_eV": {"r²SCAN": 227.61, "RPBE": 227.6, "PBEsol": 227.6}, "shifts": [{"from": "the substrate's own line", "eV": {"r²SCAN": -0.28, "RPBE": -0.29, "PBEsol": -0.3}, "initial-state_part_in_r²SCAN_eV": -0.21, "final-state_part_in_r²SCAN_eV": -0.07}], "in_r²SCAN": {"bader_charge_without_and_with_the_hole_e": [0.23, -0.23], "correction_for_the_hole's_images_already_included_eV": 0.0}}, {"line": "Mo 3d5/2", "atom": "Mo5", "which_is": "surface Mo bonded to 10 Mo, and to O of the species", "atoms_like_it_with_itself": 2, "bond_lengths_ang": {"Mo": "2.61 to 3.21", "species O": [2.15]}, "height_over_the_clean_face's_outermost_heavy_atom_ang": 0.1, "binding_energy_eV": {"r²SCAN": 227.87, "RPBE": 227.85, "PBEsol": 227.85}, "shifts": [{"from": "the substrate's own line", "eV": {"r²SCAN": -0.03, "RPBE": -0.05, "PBEsol": -0.04}, "initial-state_part_in_r²SCAN_eV": 0.12, "final-state_part_in_r²SCAN_eV": -0.15}], "in_r²SCAN": {"bader_charge_without_and_with_the_hole_e": [0.3, -0.13], "correction_for_the_hole's_images_already_included_eV": 0.0}}], "agreement_of_the_functionals": {"shifts_whose_sign_they_agree_on": 3, "shifts_whose_sign_they_disagree_on": 0, "other_shifts_within_0.1_eV_of_zero_in_one_or_more": 2, "their_mean_span": "0.19 eV, or 7% of the shifts' mean size"}, "clean_face's_top_atoms'_binding_energies_in_r²SCAN_eV": ["Mo bonded to 10 Mo, 0.0 Å deep: 227.71", "Mo bonded to 14 Mo, 2.1 Å deep: 228.03"], "structure": {"about": "In Å, with z along the outward normal. The atoms with lines are numbered, and the rest of the species and the slab's nearest atoms follow.", "cell_ang": [[10.891, 0.0, 0.0], [-3.63, 10.268, 0.0], [0.0, 0.0, 19.0]], "atoms": ["O1 0.00 0.00 0.00", "C2 -1.32 0.07 -0.29", "Mo3 -0.33 1.46 -1.70", "Mo4 -2.17 -1.14 -1.77", "Mo5 0.67 -1.15 -1.69", "O -1.83 1.29 0.00", "Mo -3.13 1.54 -1.69", "Mo 1.46 -3.63 -1.79", "Mo 3.30 -1.08 -1.80", "Mo -1.24 -3.65 -1.80", "Mo -4.86 -1.10 -1.80", "Mo -1.23 0.19 -3.91", "Mo -3.08 -2.43 -3.99", "Mo 1.47 0.19 -3.91", "Mo -0.34 -2.38 -3.92", "Mo -1.22 4.05 -1.82", "Mo 2.40 1.49 -1.82", "Mo 0.59 2.76 -3.94", "Mo -3.95 0.18 -3.92", "Mo 2.38 -2.38 -3.94", "Mo -3.96 -3.66 -1.81", "Mo -2.14 2.74 -3.91", "Mo 1.49 4.04 -1.80"]}, "run_times": ["the ground state of a slab in VASP, in PBEsol and then RPBE and then r²SCAN (67 atoms): 1,477 s on 16 vCPUs (AMD EPYC).", "a core hole of a slab in VASP, in PBEsol and then RPBE and then r²SCAN, 5 runs (67 atoms): 2,041 to 2,645 s each on 16 vCPUs (AMD EPYC, Intel Xeon)."]}